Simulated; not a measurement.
{"formula": "Sr4AlNbO8", "space_group": "P2_1/c", "property": "effective masses", "method": {"name": "r²SCAN without spin–orbit coupling or phonons, as the bare bands' conductivity masses, averaged over each edge's carriers at 300 K", "program": "The DFT code and BoltzTraP2 26.3.1", "known_error": "We have no test on bands as narrow as its holes', whose masses depend strongly on the functional, and whose real carriers often hop as small polarons, while in our tests the electrons' masses of 12 semiconductors were 8% off HSE06's."}, "notes": ["A carrier's mass is the harmonic mean over directions.", "The distance to the next band is the least at one k-point, among the states within 0.1 eV of the edge.", "A density-of-states mass gives the effective density of states at 300 K, and can lie under the conductivity mass where a band isn't parabolic.", "Values are capped at 50 mₑ. A heavier mass is only rough, and the interpolation's noise can make it far too light.", "Coordinates of k are in the reciprocal axes of the conventional cell.", "The remaining notes are on the crystal's structure and ground state.", "In a wide-gap oxide of Ti, V, Nb, Ta, Mo or W, the gap in r²SCAN is typically 0 to 15% below the measured edge of absorption, by our tests."], "structure": {"cell": {"a": 7.175, "b": 5.821, "c": 19.715, "beta": 97.55}, "sites": [["Sr", "4e", 0.0019, 0.2499, 0.3651], ["Sr", "4e", 0.2115, 0.2205, 0.5463], ["Sr", "4e", 0.3611, 0.7162, 0.7906], ["Sr", "4e", 0.4738, 0.7516, 0.0966], ["Al", "4e", 0.2321, 0.7163, 0.4428], ["Nb", "4e", 0.1609, 0.2406, 0.7111], ["O", "4e", 0.0026, 0.5108, 0.7442], ["O", "4e", 0.049, 0.7099, 0.8747], ["O", "4e", 0.1604, 0.699, 0.0219], ["O", "4e", 0.2526, 0.0844, 0.9431], ["O", "4e", 0.2885, 0.0333, 0.1617], ["O", "4e", 0.2964, 0.5097, 0.1786], ["O", "4e", 0.3212, 0.2239, 0.2948], ["O", "4e", 0.439, 0.6589, 0.9216]], "relaxed_in": "r²SCAN", "starting_structure": "a calculated one from the Materials Project"}, "values": {"electron_mass_mₑ": 1.8, "electron_masses_by_direction_mₑ": {"along b": 0.59, "at 7° from a": "over 50", "at 7° from the normal to the ab plane": "over 50"}, "electron_density_of_states_mass_mₑ": 6.4, "effective_density_of_conduction_states_at_300_K_per_cm3": 4.1e+20, "conduction_bottom_at": "zone-boundary point k = (0.5, 0, 0)", "distance_to_the_next_conduction_band_eV": 0.0, "hole_mass_mₑ": 17, "hole_masses_by_direction_mₑ": {"along a": 8.4, "along b": 24, "normal to the ab plane": "over 50"}, "hole_density_of_states_mass_mₑ": 9.0, "effective_density_of_valence_states_at_300_K_per_cm3": 6.8e+20, "valence_top_at": "Γ", "distance_to_the_next_valence_band_eV": 0.0}, "ground_state": {"method": "r²SCAN", "program": "dft", "energy_above_hull_meV_per_atom": 5, "magnetic_order": "none"}, "notes_on_the_results": {"notes": ["Electrons, whose edge lies at the zone-boundary point k = (0.5, 0, 0): 0.59 mₑ along b, 240 at 7° from a and 1700 at 7° from the normal to the ab plane, with a harmonic mean of 1.78. Their density-of-states mass, with all bands and valleys, is 6.39 mₑ. Two bands meet at the edge.", "Holes, whose edge lies at Γ: 8.37 mₑ along a, 24.3 along b and 82 normal to the ab plane, with a harmonic mean of 17.4. Their density-of-states mass, with all bands and valleys, is 8.99 mₑ. At the edge's own wavevector, the next band lies 0.03 eV lower. Among the states within 0.1 eV of the edge, that vertical distance falls to zero."]}, "run_times": {"this_property": ["r²SCAN single point with band energies, 6 runs (56 atoms, 12 k-points): from 15 s (bands at 1 k-point) to 2.9 min (bands at 320 k-points) on 16 vCPUs (AMD EPYC), summing to 8.9 min.", "BoltzTraP2, band interpolation and Boltzmann transport (56 atoms, 20 bands, 348 irreducible k-points): 4 s on 4 vCPUs (Intel Xeon).", "Together these used 2.4 vCPU-hours."]}}